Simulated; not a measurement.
{"material": "amorphous La₀.₆Si₀.₄O₁.₇ on GaN", "family": "amorphous insulators on GaN and silicon carbide", "design": {"channel": "GaN", "host": "La", "guest": "Si", "share": 0.4, "nitrogen": 0}, "what": "one periodic stack of amorphous La₀.₆Si₀.₄O₁.₇ and GaN(0001), with two interfaces", "formula": "Ga120La24H18N120O77Si16", "method": "Quenched from the melt with the learned potential PET-MAD, and partly relaxed in r²SCAN with the channel's inner planes held. The barriers use this stack's line-up, HSE06 edges for the channel, and dielectric-dependent PBE0 edges for the vibrating glass. The channel is two mirrored halves, whose backs are capped with hydrogen and face each other across a gap.", "check_against_measurements": {"summary": "Barriers for holes were compared with 18 photoemission values from three groups, mostly of simple oxides on GaN. A change of insulator within one group's values was 0.63 eV off, against 1.03 eV for predicting no change, but among the metal oxides alone it was hardly better than predicting no change. Barriers for electrons failed the same check (1.6 eV off, no better than no change), and oxynitrides, the interface's own dipole and the other properties are unchecked.", "properties": {"barrier for holes": {"bar": "missed, with an error in a change of 0.63 eV, where 0.5 was allowed and predicting no change gives 1.03", "least_change_taken_as_resolved": "0.65 eV"}}, "failed": {"barrier for electrons": "an error in a change of 1.63 eV, against a bar of 0.50 and 1.60 for predicting no change"}}, "known_limit": "Against 12 measured cases on GaN and SiC, ten of this method's conduction edges were within about 0.8 eV, as often high as low. MgO's was about 3 eV too low, and that of an oxide of Al and Ti 1.5 eV too high. So a change in the barrier for electrons between insulators was no better than predicting none.", "caveats": ["By our own rule, a cell is partly crystallised if its cations' strongest Bragg peak is over half a perfect crystal's. Glassy ones have 0.15 to 0.4 of it, and some lie between.", "The hybrid's gaps of these glasses can miss those of real films by about 2 eV either way. Silica's is 9.9 eV against a measured 8.9 (Afanas'ev and Stesmans, 2000), and MgO's barriers on GaN are 2.3 eV for holes and 0.1 for electrons, against a measured 1.2 and 2.8 (Supardan and colleagues, 2019)."], "against_photoemission": "This very pair wasn't compared. In the check's La₂O₃ on GaN, the barrier for holes is 0.97 eV below one group's measured value. This design may miss by another amount.", "quench_ps": 13.8, "partly_crystallised": false, "strongest_bragg_peak_of_the_cations": 0.23, "barriers_ev": {"electrons": 2.722, "holes": 0.637}, "r2scan_gap_at_one_k_point_ev": 2.12, "largest_force_left_ev_angstrom": 0.062, "structure_from_learned_potential": {"lattice_angstrom": [[9.567, 5.524, 0.0], [-9.567, 5.524, 0.0], [0.0, 0.0, 47.524]], "sites_fractional": [["Ga", 0.994, 0.4948, 0.5819], ["Ga", 0.1603, 0.8246, 0.593], ["Ga", 0.0022, 0.9948, 0.5902], ["Ga", 0.1725, 0.3233, 0.5893], ["Ga", 0.3283, 0.6593, 0.5929], ["Ga", 0.3527, 0.1692, 0.589], ["Ga", 0.4991, 0.4983, 0.5891], ["Ga", 0.6695, 0.8383, 0.5917], ["Ga", 0.4937, 0.9921, 0.5953], ["Ga", 0.6433, 0.3143, 0.5901], ["Ga", 0.8207, 0.6585, 0.5921], ["Ga", 0.8404, 0.1783, 0.5898], ["N", 0.1641, 0.6624, 0.5771], ["N", 0.3288, 0.9896, 0.5785], ["N", 0.1748, 0.1591, 0.5773], ["N", 0.3298, 0.4963, 0.5772], ["N", 0.4952, 0.8279, 0.5788], ["N", 0.5003, 0.3396, 0.5729], ["N", 0.6636, 0.6694, 0.5768], ["N", 0.8392, 0.0067, 0.5781], ["N", 0.6623, 0.1574, 0.578], ["N", 0.8212, 0.4877, 0.5786], ["N", 0.9939, 0.8234, 0.578], ["N", 0.01, 0.3349, 0.5754], ["Ga", 0.1695, 0.6689, 0.5353], ["Ga", 0.3333, 0.9981, 0.5367], ["Ga", 0.1682, 0.1654, 0.5357], ["Ga", 0.3333, 0.5002, 0.5359], ["Ga", 0.4996, 0.8331, 0.5371], ["Ga", 0.4998, 0.3344, 0.5336], ["Ga", 0.6659, 0.6674, 0.5359], ["Ga", 0.8336, 0.0002, 0.5362], ["Ga", 0.665, 0.1643, 0.5364], ["Ga", 0.8289, 0.4988, 0.5354], ["Ga", 0.9996, 0.8318, 0.5365], ["Ga", 0.0013, 0.3315, 0.5341], ["N", 0.0, 0.5, 0.5223], ["N", 0.1667, 0.8333, 0.5223], ["N", 0.0, 0.0, 0.5223], ["N", 0.1667, 0.3333, 0.5223], ["N", 0.3333, 0.6667, 0.5223], ["N", 0.3333, 0.1667, 0.5223], ["N", 0.5, 0.5, 0.5223], ["N", 0.6667, 0.8333, 0.5223], ["N", 0.5, 0.0, 0.5223], ["N", 0.6667, 0.3333, 0.5223], ["N", 0.8333, 0.6667, 0.5223], ["N", 0.8333, 0.1667, 0.5223], ["Ga", 0.0, 0.5, 0.4811], ["Ga", 0.1667, 0.8333, 0.4811], ["Ga", 0.0, 0.0, 0.4811], ["Ga", 0.1667, 0.3333, 0.4811], ["Ga", 0.3333, 0.6667, 0.4811], ["Ga", 0.3333, 0.1667, 0.4811], ["Ga", 0.5, 0.5, 0.4811], ["Ga", 0.6667, 0.8333, 0.4811], ["Ga", 0.5, 0.0, 0.4811], ["Ga", 0.6667, 0.3333, 0.4811], ["Ga", 0.8333, 0.6667, 0.4811], ["Ga", 0.8333, 0.1667, 0.4811], ["N", 0.1667, 0.6667, 0.4676], ["N", 0.3333, 1.0, 0.4676], ["N", 0.1667, 0.1667, 0.4676], ["N", 0.3333, 0.5, 0.4676], ["N", 0.5, 0.8333, 0.4676], ["N", 0.5, 0.3333, 0.4676], ["N", 0.6667, 0.6667, 0.4676], ["N", 0.8333, 1.0, 0.4676], ["N", 0.6667, 0.1667, 0.4676], ["N", 0.8333, 0.5, 0.4676], ["N", 0.0, 0.8333, 0.4676], ["N", 1.0, 0.3333, 0.4676], ["Ga", 0.1667, 0.6667, 0.4264], ["Ga", 0.3333, 1.0, 0.4264], ["Ga", 0.1667, 0.1667, 0.4264], ["Ga", 0.3333, 0.5, 0.4264], ["Ga", 0.5, 0.8333, 0.4264], ["Ga", 0.5, 0.3333, 0.4264], ["Ga", 0.6667, 0.6667, 0.4264], ["Ga", 0.8333, 1.0, 0.4264], ["Ga", 0.6667, 0.1667, 0.4264], ["Ga", 0.8333, 0.5, 0.4264], ["Ga", 0.0, 0.8333, 0.4264], ["Ga", 1.0, 0.3333, 0.4264], ["N", 0.0, 0.5, 0.413], ["N", 0.1667, 0.8333, 0.413], ["N", 0.0, 0.0, 0.413], ["N", 0.1667, 0.3333, 0.413], ["N", 0.3333, 0.6667, 0.413], ["N", 0.3333, 0.1667, 0.413], ["N", 0.5, 0.5, 0.413], ["N", 0.6667, 0.8333, 0.413], ["N", 0.5, 0.0, 0.413], ["N", 0.6667, 0.3333, 0.413], ["N", 0.8333, 0.6667, 0.413], ["N", 0.8333, 0.1667, 0.413], ["Ga", 0.0, 0.5, 0.3718], ["Ga", 0.1667, 0.8333, 0.3718], ["Ga", 0.0, 0.0, 0.3718], ["Ga", 0.1667, 0.3333, 0.3718], ["Ga", 0.3333, 0.6667, 0.3718], ["Ga", 0.3333, 0.1667, 0.3718], ["Ga", 0.5, 0.5, 0.3718], ["Ga", 0.6667, 0.8333, 0.3718], ["Ga", 0.5, 0.0, 0.3718], ["Ga", 0.6667, 0.3333, 0.3718], ["Ga", 0.8333, 0.6667, 0.3718], ["Ga", 0.8333, 0.1667, 0.3718], ["N", 0.1667, 0.6667, 0.3583], ["N", 0.3333, 1.0, 0.3583], ["N", 0.1667, 0.1667, 0.3583], ["N", 0.3333, 0.5, 0.3583], ["N", 0.5, 0.8333, 0.3583], ["N", 0.5, 0.3333, 0.3583], ["N", 0.6667, 0.6667, 0.3583], ["N", 0.8333, 1.0, 0.3583], ["N", 0.6667, 0.1667, 0.3583], ["N", 0.8333, 0.5, 0.3583], ["N", 0.0, 0.8333, 0.3583], ["N", 1.0, 0.3333, 0.3583], ["H", 0.3333, 1.0, 0.3369], ["H", 0.1667, 0.1667, 0.3369], ["H", 0.3333, 0.5, 0.3369], ["H", 0.5, 0.8333, 0.3369], ["H", 0.6667, 0.6667, 0.3369], ["H", 0.6667, 0.1667, 0.3369], ["H", 0.8333, 0.5, 0.3369], ["H", 0.0, 0.8333, 0.3369], ["H", 1.0, 0.3333, 0.3369], ["Ga", 0.0126, 0.5078, 0.0001], ["Ga", 0.1732, 0.835, 0.9994], ["Ga", 0.9988, 0.9987, 0.0007], ["Ga", 0.1685, 0.3344, 0.9962], ["Ga", 0.3388, 0.6676, 0.0043], ["Ga", 0.3209, 0.1566, 0.0013], ["Ga", 0.5034, 0.4995, 0.001], ["Ga", 0.6684, 0.8343, 0.0007], ["Ga", 0.5005, 0.0029, 0.9985], ["Ga", 0.6717, 0.3337, 0.0092], ["Ga", 0.8345, 0.6698, 0.9992], ["Ga", 0.8364, 0.169, 0.9975], ["N", 0.1711, 0.6702, 0.0154], ["N", 0.3355, 0.9993, 0.0141], ["N", 0.1615, 0.1681, 0.0136], ["N", 0.3345, 0.4956, 0.0137], ["N", 0.5057, 0.8397, 0.0137], ["N", 0.4989, 0.3274, 0.0136], ["N", 0.6682, 0.6671, 0.0141], ["N", 0.8336, 0.003, 0.0134], ["N", 0.6707, 0.1662, 0.014], ["N", 0.8397, 0.5043, 0.0121], ["N", 0.0044, 0.8329, 0.013], ["N", 0.0027, 0.3358, 0.0118], ["Ga", 0.167, 0.6677, 0.0556], ["Ga", 0.3336, 0.9993, 0.0547], ["Ga", 0.1653, 0.1674, 0.0546], ["Ga", 0.3323, 0.4979, 0.0547], ["Ga", 0.5016, 0.835, 0.0549], ["Ga", 0.4974, 0.3323, 0.0556], ["Ga", 0.6669, 0.6671, 0.0549], ["Ga", 0.8336, 0.0008, 0.0544], ["Ga", 0.6673, 0.1634, 0.0554], ["Ga", 0.8371, 0.5035, 0.0554], ["Ga", 0.0015, 0.8339, 0.0543], ["Ga", 0.0008, 0.3331, 0.0535], ["N", 0.0, 0.5, 0.0681], ["N", 0.1667, 0.8333, 0.0681], ["N", 0.0, 0.0, 0.0681], ["N", 0.1667, 0.3333, 0.0681], ["N", 0.3333, 0.6667, 0.0681], ["N", 0.3333, 0.1667, 0.0681], ["N", 0.5, 0.5, 0.0681], ["N", 0.6667, 0.8333, 0.0681], ["N", 0.5, 0.0, 0.0681], ["N", 0.6667, 0.3333, 0.0681], ["N", 0.8333, 0.6667, 0.0681], ["N", 0.8333, 0.1667, 0.0681], ["Ga", 0.0, 0.5, 0.1093], ["Ga", 0.1667, 0.8333, 0.1093], ["Ga", 0.0, 0.0, 0.1093], ["Ga", 0.1667, 0.3333, 0.1093], ["Ga", 0.3333, 0.6667, 0.1093], ["Ga", 0.3333, 0.1667, 0.1093], ["Ga", 0.5, 0.5, 0.1093], ["Ga", 0.6667, 0.8333, 0.1093], ["Ga", 0.5, 0.0, 0.1093], ["Ga", 0.6667, 0.3333, 0.1093], ["Ga", 0.8333, 0.6667, 0.1093], ["Ga", 0.8333, 0.1667, 0.1093], ["N", 0.1667, 0.6667, 0.1228], ["N", 0.3333, 1.0, 0.1228], ["N", 0.1667, 0.1667, 0.1228], ["N", 0.3333, 0.5, 0.1228], ["N", 0.5, 0.8333, 0.1228], ["N", 0.5, 0.3333, 0.1228], ["N", 0.6667, 0.6667, 0.1228], ["N", 0.8333, 1.0, 0.1228], ["N", 0.6667, 0.1667, 0.1228], ["N", 0.8333, 0.5, 0.1228], ["N", 0.0, 0.8333, 0.1228], ["N", 1.0, 0.3333, 0.1228], ["Ga", 0.1667, 0.6667, 0.1639], ["Ga", 0.3333, 1.0, 0.1639], ["Ga", 0.1667, 0.1667, 0.1639], ["Ga", 0.3333, 0.5, 0.1639], ["Ga", 0.5, 0.8333, 0.1639], ["Ga", 0.5, 0.3333, 0.1639], ["Ga", 0.6667, 0.6667, 0.1639], ["Ga", 0.8333, 1.0, 0.1639], ["Ga", 0.6667, 0.1667, 0.1639], ["Ga", 0.8333, 0.5, 0.1639], ["Ga", 0.0, 0.8333, 0.1639], ["Ga", 1.0, 0.3333, 0.1639], ["N", 0.0, 0.5, 0.1774], ["N", 0.1667, 0.8333, 0.1774], ["N", 0.0, 0.0, 0.1774], ["N", 0.1667, 0.3333, 0.1774], ["N", 0.3333, 0.6667, 0.1774], ["N", 0.3333, 0.1667, 0.1774], ["N", 0.5, 0.5, 0.1774], ["N", 0.6667, 0.8333, 0.1774], ["N", 0.5, 0.0, 0.1774], ["N", 0.6667, 0.3333, 0.1774], ["N", 0.8333, 0.6667, 0.1774], ["N", 0.8333, 0.1667, 0.1774], ["Ga", 0.0, 0.5, 0.2186], ["Ga", 0.1667, 0.8333, 0.2186], ["Ga", 0.0, 0.0, 0.2186], ["Ga", 0.1667, 0.3333, 0.2186], ["Ga", 0.3333, 0.6667, 0.2186], ["Ga", 0.3333, 0.1667, 0.2186], ["Ga", 0.5, 0.5, 0.2186], ["Ga", 0.6667, 0.8333, 0.2186], ["Ga", 0.5, 0.0, 0.2186], ["Ga", 0.6667, 0.3333, 0.2186], ["Ga", 0.8333, 0.6667, 0.2186], ["Ga", 0.8333, 0.1667, 0.2186], ["N", 0.1667, 0.6667, 0.2321], ["N", 0.3333, 1.0, 0.2321], ["N", 0.1667, 0.1667, 0.2321], ["N", 0.3333, 0.5, 0.2321], ["N", 0.5, 0.8333, 0.2321], ["N", 0.5, 0.3333, 0.2321], ["N", 0.6667, 0.6667, 0.2321], ["N", 0.8333, 1.0, 0.2321], ["N", 0.6667, 0.1667, 0.2321], ["N", 0.8333, 0.5, 0.2321], ["N", 0.0, 0.8333, 0.2321], ["N", 1.0, 0.3333, 0.2321], ["H", 0.3333, 1.0, 0.2535], ["H", 0.1667, 0.1667, 0.2535], ["H", 0.3333, 0.5, 0.2535], ["H", 0.5, 0.8333, 0.2535], ["H", 0.6667, 0.6667, 0.2535], ["H", 0.6667, 0.1667, 0.2535], ["H", 0.8333, 0.5, 0.2535], ["H", 0.0, 0.8333, 0.2535], ["H", 1.0, 0.3333, 0.2535], ["Si", 0.7346, 0.6313, 0.7118], ["O", 0.5474, 0.593, 0.8961], ["O", 0.2468, 0.142, 0.8256], ["O", 0.1507, 0.2774, 0.6289], ["La", 0.593, 0.1384, 0.7213], ["La", 0.0417, 0.4419, 0.7443], ["O", 0.7745, 0.2101, 0.8957], ["O", 0.2587, 0.6851, 0.9186], ["Si", 0.54, 0.5354, 0.8042], ["O", 0.8962, 0.7542, 0.712], ["O", 0.9817, 0.0332, 0.8453], ["O", 0.31, 0.5034, 0.7364], ["O", 0.5497, 0.5496, 0.8384], ["O", 0.1725, 0.9032, 0.6868], ["La", 0.7806, 0.9059, 0.8025], ["O", 0.0961, 0.3121, 0.8064], ["O", 0.1513, 0.0838, 0.7218], ["O", 0.6461, 0.6993, 0.7003], ["O", 0.845, 0.3645, 0.7144], ["La", 0.9699, 0.365, 0.9274], ["O", 0.2088, 0.8244, 0.9614], ["O", 0.3403, 0.6713, 0.966], ["O", 0.0355, 0.7093, 0.898], ["O", 0.3657, 0.3049, 0.9132], ["O", 0.1456, 0.6914, 0.7367], ["O", 0.0165, 0.2244, 0.7485], ["O", 0.7151, 0.5022, 0.6913], ["La", 0.7263, 0.0706, 0.6537], ["O", 0.9397, 0.5242, 0.668], ["La", 0.4266, 0.6515, 0.8619], ["Si", 0.0576, 0.6206, 0.8732], ["O", 0.4465, 0.0103, 0.8482], ["O", 0.3725, 0.6637, 0.6905], ["O", 0.51, 0.4764, 0.9632], ["Si", 0.5752, 0.9766, 0.8517], ["O", 0.6823, 0.2721, 0.6723], ["O", 0.0213, 0.994, 0.6295], ["La", 0.133, 0.1265, 0.9256], ["O", 0.3688, 0.4184, 0.7993], ["O", 0.6494, 0.3621, 0.8696], ["O", 0.2848, 0.5911, 0.8179], ["O", 0.8246, 0.6892, 0.961], ["O", 0.6998, 0.0235, 0.7], ["Si", 0.0855, 0.1353, 0.6486], ["La", 0.0792, 0.4337, 0.6497], ["La", 0.5288, 0.6564, 0.6544], ["O", 0.2483, 0.9265, 0.7641], ["O", 0.6818, 0.8588, 0.6303], ["La", 0.5248, 0.7361, 0.742], ["O", 0.4889, 0.9641, 0.6344], ["O", 0.3824, 0.4373, 0.6848], ["O", 0.0682, 0.6982, 0.8021], ["O", 0.9661, 0.9692, 0.9622], ["O", 0.9692, 0.1285, 0.6699], ["O", 0.5389, 0.9025, 0.8838], ["La", 0.7719, 0.6165, 0.8927], ["O", 0.585, 0.6793, 0.788], ["Si", 0.2922, 0.8307, 0.7452], ["Si", 0.2328, 0.0643, 0.6959], ["La", 0.4835, 0.3143, 0.6603], ["O", 0.1018, 0.8733, 0.8405], ["Si", 0.8279, 0.829, 0.9493], ["O", 0.4029, 0.9012, 0.7197], ["O", 0.0202, 0.4639, 0.88], ["O", 0.4024, 0.1427, 0.6977], ["O", 0.2588, 0.3974, 0.8517], ["O", 0.1326, 0.4267, 0.6954], ["O", 0.857, 0.7429, 0.8125], ["O", 0.495, 0.2128, 0.6181], ["O", 0.3022, 0.6297, 0.6318], ["La", 0.4118, 0.3011, 0.8614], ["La", 0.9673, 0.2394, 0.8563], ["O", 0.1448, 0.7869, 0.6313], ["Si", 0.3, 0.4997, 0.7023], ["La", 0.1792, 0.1795, 0.7711], ["La", 0.8986, 0.032, 0.7226], ["O", 0.8283, 0.1783, 0.959], ["O", 0.0353, 0.2295, 0.9021], ["La", 0.3207, 0.8295, 0.6664], ["O", 0.934, 0.6099, 0.8506], ["O", 0.2169, 0.1419, 0.6663], ["La", 0.307, 0.8219, 0.8113], ["O", 0.8751, 0.2594, 0.6257], ["O", 0.218, 0.7163, 0.8609], ["Si", 0.674, 0.2786, 0.8946], ["O", 0.0638, 0.5515, 0.9618], ["O", 0.5234, 0.0414, 0.9609], ["O", 0.6885, 0.8362, 0.9611], ["O", 0.8329, 0.8377, 0.9157], ["Si", 0.6952, 0.4489, 0.7639], ["O", 0.4802, 0.4702, 0.6272], ["O", 0.3766, 0.7869, 0.7679], ["Si", 0.2149, 0.6884, 0.9508], ["La", 0.5063, 0.2679, 0.9457], ["Si", 0.805, 0.4165, 0.6862], ["La", 0.6541, 0.0051, 0.9292], ["Si", 0.9799, 0.7263, 0.8254], ["O", 0.7877, 0.641, 0.6297], ["La", 0.9598, 0.7639, 0.6588], ["O", 0.5214, 0.1473, 0.9054], ["O", 0.6245, 0.4593, 0.7935], ["O", 0.1675, 0.3365, 0.9573], ["Si", 0.1264, 0.0312, 0.8463], ["O", 0.7195, 0.9334, 0.7579], ["O", 0.2033, 0.0654, 0.8781], ["La", 0.2998, 0.9086, 0.8909], ["O", 0.8605, 0.5052, 0.7657], ["O", 0.7375, 0.4001, 0.92], ["O", 0.6858, 0.5714, 0.7437], ["O", 0.5328, 0.8424, 0.8307], ["La", 0.9927, 0.7651, 0.7595], ["O", 0.5989, 0.2941, 0.7524], ["O", 0.9845, 0.9696, 0.7732], ["La", 0.3843, 0.5173, 0.9323], ["O", 0.7341, 0.0846, 0.8429], ["O", 0.2907, 0.1372, 0.9634], ["Si", 0.2456, 0.4302, 0.8178]]}, "structure_after_r2scan": {"lattice_angstrom": [[9.567, 5.524, 0.0], [-9.567, 5.524, 0.0], [0.0, 0.0, 47.524]], "sites_fractional": [["Ga", 0.992, 0.493, 0.5834], ["Ga", 0.1592, 0.8262, 0.5932], ["Ga", 0.0016, 0.9964, 0.5902], ["Ga", 0.1714, 0.3249, 0.5891], ["Ga", 0.3254, 0.6594, 0.5926], ["Ga", 0.3518, 0.1705, 0.5893], ["Ga", 0.4996, 0.5008, 0.5892], ["Ga", 0.6693, 0.8393, 0.592], ["Ga", 0.4914, 0.991, 0.5953], ["Ga", 0.6429, 0.3156, 0.5906], ["Ga", 0.8221, 0.6606, 0.5914], ["Ga", 0.8399, 0.1804, 0.5897], ["N", 0.1611, 0.6626, 0.5772], ["N", 0.3285, 0.9911, 0.5784], ["N", 0.1743, 0.1603, 0.5771], ["N", 0.3294, 0.4973, 0.577], ["N", 0.4941, 0.8278, 0.5786], ["N", 0.5, 0.341, 0.573], ["N", 0.664, 0.6714, 0.5765], ["N", 0.8385, 0.0082, 0.5779], ["N", 0.6603, 0.1579, 0.578], ["N", 0.8207, 0.4882, 0.5782], ["N", 0.9945, 0.8263, 0.5776], ["N", 0.0095, 0.3353, 0.5748], ["Ga", 0.1685, 0.6684, 0.5358], ["Ga", 0.3332, 0.9981, 0.5369], ["Ga", 0.1683, 0.1655, 0.5359], ["Ga", 0.3332, 0.5004, 0.5361], ["Ga", 0.4994, 0.833, 0.5373], ["Ga", 0.4999, 0.3347, 0.5339], ["Ga", 0.666, 0.6677, 0.5361], ["Ga", 0.8335, 0.0004, 0.5365], ["Ga", 0.6644, 0.1643, 0.5366], ["Ga", 0.8291, 0.4986, 0.5358], ["Ga", 0.9997, 0.8323, 0.5365], ["Ga", 0.0015, 0.3323, 0.5343], ["N", 0.0, 0.5, 0.5223], ["N", 0.1667, 0.8333, 0.5223], ["N", 0.0, 0.0, 0.5223], ["N", 0.1667, 0.3333, 0.5223], ["N", 0.3333, 0.6667, 0.5223], ["N", 0.3333, 0.1667, 0.5223], ["N", 0.5, 0.5, 0.5223], ["N", 0.6667, 0.8333, 0.5223], ["N", 0.5, 0.0, 0.5223], ["N", 0.6667, 0.3333, 0.5223], ["N", 0.8333, 0.6667, 0.5223], ["N", 0.8333, 0.1667, 0.5223], ["Ga", 0.0, 0.5, 0.4811], ["Ga", 0.1667, 0.8333, 0.4811], ["Ga", 0.0, 0.0, 0.4811], ["Ga", 0.1667, 0.3333, 0.4811], ["Ga", 0.3333, 0.6667, 0.4811], ["Ga", 0.3333, 0.1667, 0.4811], ["Ga", 0.5, 0.5, 0.4811], ["Ga", 0.6667, 0.8333, 0.4811], ["Ga", 0.5, 0.0, 0.4811], ["Ga", 0.6667, 0.3333, 0.4811], ["Ga", 0.8333, 0.6667, 0.4811], ["Ga", 0.8333, 0.1667, 0.4811], ["N", 0.1667, 0.6667, 0.4676], ["N", 0.3333, 1.0, 0.4676], ["N", 0.1667, 0.1667, 0.4676], ["N", 0.3333, 0.5, 0.4676], ["N", 0.5, 0.8333, 0.4676], ["N", 0.5, 0.3333, 0.4676], ["N", 0.6667, 0.6667, 0.4676], ["N", 0.8333, 1.0, 0.4676], ["N", 0.6667, 0.1667, 0.4676], ["N", 0.8333, 0.5, 0.4676], ["N", 0.0, 0.8333, 0.4676], ["N", 1.0, 0.3333, 0.4676], ["Ga", 0.1667, 0.6667, 0.4264], ["Ga", 0.3333, 1.0, 0.4264], ["Ga", 0.1667, 0.1667, 0.4264], ["Ga", 0.3333, 0.5, 0.4264], ["Ga", 0.5, 0.8333, 0.4264], ["Ga", 0.5, 0.3333, 0.4264], ["Ga", 0.6667, 0.6667, 0.4264], ["Ga", 0.8333, 1.0, 0.4264], ["Ga", 0.6667, 0.1667, 0.4264], ["Ga", 0.8333, 0.5, 0.4264], ["Ga", 0.0, 0.8333, 0.4264], ["Ga", 1.0, 0.3333, 0.4264], ["N", 0.0, 0.5, 0.413], ["N", 0.1667, 0.8333, 0.413], ["N", 0.0, 0.0, 0.413], ["N", 0.1667, 0.3333, 0.413], ["N", 0.3333, 0.6667, 0.413], ["N", 0.3333, 0.1667, 0.413], ["N", 0.5, 0.5, 0.413], ["N", 0.6667, 0.8333, 0.413], ["N", 0.5, 0.0, 0.413], ["N", 0.6667, 0.3333, 0.413], ["N", 0.8333, 0.6667, 0.413], ["N", 0.8333, 0.1667, 0.413], ["Ga", 0.0, 0.5, 0.3718], ["Ga", 0.1667, 0.8333, 0.3718], ["Ga", 0.0, 0.0, 0.3718], ["Ga", 0.1667, 0.3333, 0.3718], ["Ga", 0.3333, 0.6667, 0.3718], ["Ga", 0.3333, 0.1667, 0.3718], ["Ga", 0.5, 0.5, 0.3718], ["Ga", 0.6667, 0.8333, 0.3718], ["Ga", 0.5, 0.0, 0.3718], ["Ga", 0.6667, 0.3333, 0.3718], ["Ga", 0.8333, 0.6667, 0.3718], ["Ga", 0.8333, 0.1667, 0.3718], ["N", 0.1667, 0.6667, 0.3583], ["N", 0.3333, 1.0, 0.3583], ["N", 0.1667, 0.1667, 0.3583], ["N", 0.3333, 0.5, 0.3583], ["N", 0.5, 0.8333, 0.3583], ["N", 0.5, 0.3333, 0.3583], ["N", 0.6667, 0.6667, 0.3583], ["N", 0.8333, 1.0, 0.3583], ["N", 0.6667, 0.1667, 0.3583], ["N", 0.8333, 0.5, 0.3583], ["N", 0.0, 0.8333, 0.3583], ["N", 1.0, 0.3333, 0.3583], ["H", 0.3333, 1.0, 0.3369], ["H", 0.1667, 0.1667, 0.3369], ["H", 0.3333, 0.5, 0.3369], ["H", 0.5, 0.8333, 0.3369], ["H", 0.6667, 0.6667, 0.3369], ["H", 0.6667, 0.1667, 0.3369], ["H", 0.8333, 0.5, 0.3369], ["H", 0.0, 0.8333, 0.3369], ["H", 1.0, 0.3333, 0.3369], ["Ga", 0.0108, 0.5082, 0.0007], ["Ga", 0.1732, 0.8362, 0.9983], ["Ga", 0.9992, 0.0013, 0.0005], ["Ga", 0.1677, 0.3361, 0.996], ["Ga", 0.3389, 0.6701, 0.0038], ["Ga", 0.3197, 0.1575, 0.0004], ["Ga", 0.5033, 0.5019, 0.0004], ["Ga", 0.6688, 0.8374, 0.0001], ["Ga", 0.5009, 0.0054, 0.9977], ["Ga", 0.6705, 0.3344, 0.0088], ["Ga", 0.8343, 0.6729, 0.9985], ["Ga", 0.8372, 0.1723, 0.9967], ["N", 0.1714, 0.6725, 0.0153], ["N", 0.335, 0.0005, 0.0136], ["N", 0.1619, 0.1699, 0.0135], ["N", 0.3346, 0.4982, 0.0135], ["N", 0.5059, 0.8419, 0.0134], ["N", 0.4979, 0.3287, 0.0133], ["N", 0.6684, 0.6697, 0.0138], ["N", 0.8342, 0.0057, 0.0133], ["N", 0.671, 0.1678, 0.0138], ["N", 0.8381, 0.5063, 0.0121], ["N", 0.0049, 0.8349, 0.0126], ["N", 0.0026, 0.3372, 0.0122], ["Ga", 0.1674, 0.6684, 0.0553], ["Ga", 0.3335, 0.9992, 0.0542], ["Ga", 0.1653, 0.1676, 0.0543], ["Ga", 0.3322, 0.4982, 0.0544], ["Ga", 0.5017, 0.8354, 0.0545], ["Ga", 0.4971, 0.3323, 0.0552], ["Ga", 0.667, 0.6676, 0.0545], ["Ga", 0.8336, 0.0012, 0.0541], ["Ga", 0.6673, 0.1635, 0.055], ["Ga", 0.8368, 0.5039, 0.0551], ["Ga", 0.0018, 0.8341, 0.0539], ["Ga", 0.0007, 0.3329, 0.0535], ["N", 0.0, 0.5, 0.0681], ["N", 0.1667, 0.8333, 0.0681], ["N", 0.0, 0.0, 0.0681], ["N", 0.1667, 0.3333, 0.0681], ["N", 0.3333, 0.6667, 0.0681], ["N", 0.3333, 0.1667, 0.0681], ["N", 0.5, 0.5, 0.0681], ["N", 0.6667, 0.8333, 0.0681], ["N", 0.5, 0.0, 0.0681], ["N", 0.6667, 0.3333, 0.0681], ["N", 0.8333, 0.6667, 0.0681], ["N", 0.8333, 0.1667, 0.0681], ["Ga", 0.0, 0.5, 0.1093], ["Ga", 0.1667, 0.8333, 0.1093], ["Ga", 0.0, 0.0, 0.1093], ["Ga", 0.1667, 0.3333, 0.1093], ["Ga", 0.3333, 0.6667, 0.1093], ["Ga", 0.3333, 0.1667, 0.1093], ["Ga", 0.5, 0.5, 0.1093], ["Ga", 0.6667, 0.8333, 0.1093], ["Ga", 0.5, 0.0, 0.1093], ["Ga", 0.6667, 0.3333, 0.1093], ["Ga", 0.8333, 0.6667, 0.1093], ["Ga", 0.8333, 0.1667, 0.1093], ["N", 0.1667, 0.6667, 0.1228], ["N", 0.3333, 1.0, 0.1228], ["N", 0.1667, 0.1667, 0.1228], ["N", 0.3333, 0.5, 0.1228], ["N", 0.5, 0.8333, 0.1228], ["N", 0.5, 0.3333, 0.1228], ["N", 0.6667, 0.6667, 0.1228], ["N", 0.8333, 1.0, 0.1228], ["N", 0.6667, 0.1667, 0.1228], ["N", 0.8333, 0.5, 0.1228], ["N", 0.0, 0.8333, 0.1228], ["N", 1.0, 0.3333, 0.1228], ["Ga", 0.1667, 0.6667, 0.1639], ["Ga", 0.3333, 1.0, 0.1639], ["Ga", 0.1667, 0.1667, 0.1639], ["Ga", 0.3333, 0.5, 0.1639], ["Ga", 0.5, 0.8333, 0.1639], ["Ga", 0.5, 0.3333, 0.1639], ["Ga", 0.6667, 0.6667, 0.1639], ["Ga", 0.8333, 1.0, 0.1639], ["Ga", 0.6667, 0.1667, 0.1639], ["Ga", 0.8333, 0.5, 0.1639], ["Ga", 0.0, 0.8333, 0.1639], ["Ga", 1.0, 0.3333, 0.1639], ["N", 0.0, 0.5, 0.1774], ["N", 0.1667, 0.8333, 0.1774], ["N", 0.0, 0.0, 0.1774], ["N", 0.1667, 0.3333, 0.1774], ["N", 0.3333, 0.6667, 0.1774], ["N", 0.3333, 0.1667, 0.1774], ["N", 0.5, 0.5, 0.1774], ["N", 0.6667, 0.8333, 0.1774], ["N", 0.5, 0.0, 0.1774], ["N", 0.6667, 0.3333, 0.1774], ["N", 0.8333, 0.6667, 0.1774], ["N", 0.8333, 0.1667, 0.1774], ["Ga", 0.0, 0.5, 0.2186], ["Ga", 0.1667, 0.8333, 0.2186], ["Ga", 0.0, 0.0, 0.2186], ["Ga", 0.1667, 0.3333, 0.2186], ["Ga", 0.3333, 0.6667, 0.2186], ["Ga", 0.3333, 0.1667, 0.2186], ["Ga", 0.5, 0.5, 0.2186], ["Ga", 0.6667, 0.8333, 0.2186], ["Ga", 0.5, 0.0, 0.2186], ["Ga", 0.6667, 0.3333, 0.2186], ["Ga", 0.8333, 0.6667, 0.2186], ["Ga", 0.8333, 0.1667, 0.2186], ["N", 0.1667, 0.6667, 0.2321], ["N", 0.3333, 1.0, 0.2321], ["N", 0.1667, 0.1667, 0.2321], ["N", 0.3333, 0.5, 0.2321], ["N", 0.5, 0.8333, 0.2321], ["N", 0.5, 0.3333, 0.2321], ["N", 0.6667, 0.6667, 0.2321], ["N", 0.8333, 1.0, 0.2321], ["N", 0.6667, 0.1667, 0.2321], ["N", 0.8333, 0.5, 0.2321], ["N", 0.0, 0.8333, 0.2321], ["N", 1.0, 0.3333, 0.2321], ["H", 0.3333, 1.0, 0.2535], ["H", 0.1667, 0.1667, 0.2535], ["H", 0.3333, 0.5, 0.2535], ["H", 0.5, 0.8333, 0.2535], ["H", 0.6667, 0.6667, 0.2535], ["H", 0.6667, 0.1667, 0.2535], ["H", 0.8333, 0.5, 0.2535], ["H", 0.0, 0.8333, 0.2535], ["H", 1.0, 0.3333, 0.2535], ["Si", 0.7269, 0.6421, 0.7117], ["O", 0.5484, 0.6099, 0.8974], ["O", 0.2453, 0.1585, 0.8247], ["O", 0.1475, 0.2802, 0.6279], ["La", 0.5881, 0.1468, 0.7222], ["La", 0.0318, 0.4608, 0.7453], ["O", 0.7723, 0.2192, 0.8946], ["O", 0.2316, 0.6506, 0.9187], ["Si", 0.5458, 0.5506, 0.8056], ["O", 0.8856, 0.771, 0.7127], ["O", 0.979, 0.0438, 0.8431], ["O", 0.31, 0.4951, 0.7369], ["O", 0.5586, 0.5665, 0.8397], ["O", 0.1658, 0.9124, 0.687], ["La", 0.7807, 0.9224, 0.8017], ["O", 0.1003, 0.3323, 0.8069], ["O", 0.1492, 0.0993, 0.7214], ["O", 0.6336, 0.7033, 0.6993], ["O", 0.8373, 0.3714, 0.7147], ["La", 0.9717, 0.3818, 0.9252], ["O", 0.205, 0.8223, 0.9601], ["O", 0.3389, 0.6759, 0.9656], ["O", 0.0319, 0.718, 0.8974], ["O", 0.363, 0.3099, 0.9123], ["O", 0.1353, 0.7052, 0.7324], ["O", 0.0088, 0.2438, 0.7491], ["O", 0.7181, 0.518, 0.6907], ["La", 0.7225, 0.0801, 0.6534], ["O", 0.9384, 0.5286, 0.668], ["La", 0.4281, 0.6672, 0.8623], ["Si", 0.0528, 0.6324, 0.8719], ["O", 0.4446, 0.0235, 0.8473], ["O", 0.3562, 0.6616, 0.6913], ["O", 0.5095, 0.4812, 0.9627], ["Si", 0.5736, 0.9901, 0.8509], ["O", 0.6783, 0.2834, 0.6717], ["O", 0.0178, 0.9975, 0.6292], ["La", 0.1279, 0.135, 0.9249], ["O", 0.374, 0.4329, 0.801], ["O", 0.6495, 0.3723, 0.8687], ["O", 0.292, 0.6073, 0.8186], ["O", 0.8252, 0.6975, 0.9604], ["O", 0.6991, 0.0413, 0.699], ["Si", 0.0822, 0.1399, 0.6481], ["La", 0.079, 0.4343, 0.652], ["La", 0.5144, 0.6632, 0.6546], ["O", 0.252, 0.9326, 0.7634], ["O", 0.6798, 0.8629, 0.6302], ["La", 0.5186, 0.732, 0.7434], ["O", 0.4833, 0.9622, 0.6342], ["O", 0.3675, 0.439, 0.6829], ["O", 0.0676, 0.7032, 0.8006], ["O", 0.968, 0.9769, 0.9621], ["O", 0.9666, 0.1392, 0.6686], ["O", 0.5391, 0.9171, 0.8832], ["La", 0.7659, 0.6252, 0.8921], ["O", 0.5871, 0.6927, 0.7891], ["Si", 0.2848, 0.8317, 0.7434], ["Si", 0.2284, 0.0743, 0.6959], ["La", 0.4806, 0.3229, 0.6607], ["O", 0.1054, 0.888, 0.8373], ["Si", 0.8294, 0.8381, 0.9489], ["O", 0.4009, 0.9074, 0.719], ["O", 0.0096, 0.4724, 0.8771], ["O", 0.3979, 0.1491, 0.6975], ["O", 0.2619, 0.4124, 0.8526], ["O", 0.1216, 0.4259, 0.6978], ["O", 0.8648, 0.761, 0.8085], ["O", 0.4918, 0.2165, 0.6185], ["O", 0.2941, 0.6285, 0.6311], ["La", 0.4106, 0.3098, 0.8598], ["La", 0.9638, 0.2507, 0.855], ["O", 0.1437, 0.7964, 0.6314], ["Si", 0.2902, 0.4978, 0.7033], ["La", 0.1785, 0.2106, 0.7702], ["La", 0.8939, 0.0481, 0.7234], ["O", 0.832, 0.1896, 0.9584], ["O", 0.0357, 0.2429, 0.9012], ["La", 0.3144, 0.8376, 0.6677], ["O", 0.9315, 0.6276, 0.8494], ["O", 0.214, 0.149, 0.6658], ["La", 0.3063, 0.8311, 0.8095], ["O", 0.8719, 0.2701, 0.6245], ["O", 0.2148, 0.728, 0.8605], ["Si", 0.6718, 0.2881, 0.8938], ["O", 0.0569, 0.5503, 0.9628], ["O", 0.5238, 0.0465, 0.9603], ["O", 0.6905, 0.8458, 0.9607], ["O", 0.837, 0.8522, 0.9154], ["Si", 0.6915, 0.4641, 0.7635], ["O", 0.4844, 0.4816, 0.6272], ["O", 0.3508, 0.7659, 0.7656], ["Si", 0.2072, 0.6825, 0.9507], ["La", 0.5025, 0.2734, 0.9448], ["Si", 0.8014, 0.4252, 0.6863], ["La", 0.6595, 0.0175, 0.9282], ["Si", 0.9811, 0.7385, 0.8232], ["O", 0.7941, 0.6454, 0.6286], ["La", 0.9535, 0.7646, 0.6595], ["O", 0.5182, 0.1564, 0.9041], ["O", 0.628, 0.4742, 0.794], ["O", 0.1657, 0.3385, 0.9573], ["Si", 0.1241, 0.0425, 0.8445], ["O", 0.7089, 0.9429, 0.7573], ["O", 0.1969, 0.0721, 0.8767], ["La", 0.297, 0.9245, 0.8887], ["O", 0.8583, 0.5288, 0.7632], ["O", 0.7345, 0.4075, 0.9194], ["O", 0.6678, 0.577, 0.7428], ["O", 0.5321, 0.8556, 0.8302], ["La", 0.9966, 0.7911, 0.7588], ["O", 0.5985, 0.3071, 0.7528], ["O", 0.9828, 0.9939, 0.7712], ["La", 0.3771, 0.5183, 0.9317], ["O", 0.7315, 0.0987, 0.8414], ["O", 0.2875, 0.1381, 0.9627], ["Si", 0.2502, 0.4463, 0.8189]]}, "definitions": "The barrier for holes is the channel's valence edge less the insulator's, and that for electrons is the insulator's conduction edge less the channel's. By our own rule, the glass's valence edge passes over one filled level for every 20 anions, which in oxides usually puts it 0.2 to 0.7 eV under the highest, and with nitrogen can put it further. Its conduction edge passes over up to as many empty levels that are spread over fewer than ten atoms.", "run_times": ["r²SCAN and HSE06 on the channel's crystal (4 atoms): 11 s on 16 vCPUs (Intel Xeon).", "melt, quench and vibrations of the glass with PET-MAD, 6 runs (100 atoms): 1,531 to 2,599 s each on 4 vCPUs (AMD EPYC).", "r²SCAN relaxation of the glass in the DFT code, 6 runs (100 atoms): 172 to 604 s each on 16 vCPUs (AMD EPYC, Intel Xeon).", "levels of the glass in the DFT code, once with HSE06 and twice with dielectric-dependent PBE0, 6 runs (100 atoms): 292 to 605 s each on 16 vCPUs (AMD EPYC, Intel Xeon).", "melt and quench of the insulator on the channel with PET-MAD, 10 runs (285 atoms): 724 to 1,860 s each on 16 vCPUs (AMD EPYC, Intel Xeon).", "r²SCAN relaxation of the stack in the DFT code, 10 runs (375 atoms): 488 to 1,026 s each on 16 vCPUs (AMD EPYC, Intel Xeon)."]}